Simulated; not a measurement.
{"series": "one dangling bond's passivants (at H115, a dangling bond on O, backed by one Si) in a stack of SiO₂ on Si(001) (model 3), by the passivant", "what_changes": "the passivant", "about": "These values are gathered from the members' own records, and the series may have further members that aren't given here. A pair of members is compared in the methods that have both. The methods disagree on it if two put it in opposite orders, each by more than any stated margin, and it's otherwise too close to tell if one is within that margin. Signs are counted likewise. A percentage is null where the mean size is within the margin. Agreement between methods doesn't show that they're right.", "quantities": [{"quantity": "the energy that passivation takes up, in eV, with atoms exchanged with their elements and the Fermi level at mid-gap in Si", "methods_and_checks": ["Plane-wave PAW DFT, with waves that fade out about a cutoff of 510 eV and end at 561, the one k-point (¼, ¼, ¼) and 0.01 eV of Gaussian smearing. The meta-GGA r²SCAN and the screened hybrid HSE06 each relaxed all the atoms, at a fixed lattice. The learned potential PET-MAD proposed the forms. Each defect is in its lowest held charge, and a group such as OH is whole unless a note says otherwise. A layer's band edges are calculated apart, in the same functional on a k-mesh, and lined up by the potential at its inner atoms. They are the bulk material's, and lack a thin layer's confinement, though a monolayer's are those of the lone sheet. A crystal's have r²SCAN's shift from spin–orbit coupling, which nothing else has, and a glass's lie in the tails of its bands. Against 10 measured activation energies of H₂'s reaction with dangling bonds and of the H's loss, with zero-point terms, HSE06 was 0.35 eV off on average (16% of their size). That missed our marks, but beat predicting no change between like cases. The others' mean misses were: HISS 0.36 eV (17%), r²SCAN 0.39 eV (18%). At the Si and Ge of a channel, its barriers counted from H₂ in the gas were on average 0.33 eV too low (21%), and its energies to free an H atom 0.48 eV too high (18%). Some of the measured barriers count from H₂ dissolved in the oxide, which could move that first error by 0.1 eV (6%) either way. Those are all in Si, SiGe, SiC or SiO₂, and no other material's, passivant's or step's energy was checked. r²SCAN's anharmonic X–H stretches were on average 2.6% from 12 measured ones, some of them on free surfaces. That failed our check, as it did no better between like cases than predicting no change. Against 10 measured levels of dangling bonds at Si and SiC under SiO₂, HSE06 was 0.58 eV off on average (28% of the gap). That failed our check, as it did no better between like cases than predicting no change. On Si its +1/0 levels were on average 0.31 eV too low (28%), and its 0/−1 levels 0.13 eV too high (12%). On SiC those of a C adatom over a second-layer C, which may not be the measured centre, were 2.01 eV too high (62%). Against 46 measured levels of main-group defects in bulk crystals, placed in the middle of such stacks' channels, HSE06 gave a value for 43, and was 0.13 eV off on average (7% of the gap). That missed our marks, but beat predicting no change between like cases. Against 24 measured levels of transition metals placed likewise, HSE06 was 0.18 eV off on average (13% of the gap). That passed our check. Against 9 measured levels in insulators, which are less surely assigned, HSE06 gave a value for 7, and was 0.54 eV off on average (8% of the insulator's calculated gap), mostly too low. That missed our marks, but beat predicting no change between like cases. Against 36 measured valence offsets at insulators, HSE06 was 0.73 eV off on average (36% of their size), mostly too low. That missed our marks, but beat predicting no change between like cases. HSE06's isotropic hyperfine couplings were a median of 22% from 9 measured ones. That missed our marks, but beat predicting no change between like cases. For SiO₂ on Si(001) (model 3), the HSE06 barrier for holes from Si into amorphous SiO₂, as a mean over its interfaces, is 0.69 eV (15%) under the median of 4 laboratories' measurements. For SiO₂ on Si(001) (model 3), the HSE06 barrier for electrons from the valence edge of Si into amorphous SiO₂, as a mean over its interfaces, is 0.55 eV (13%) under the median of 2 laboratories' measurements. On SiO₂ on Si(001) (model 3): The disorder of so small a cell leaves a built-in field of about 0.5 V/nm in the film, in HSE06, which shifts its levels with depth."], "members": [{"member": "Cl in place of the O", "note": "At mid-gap HSE06 has the charge −1 when bare, and 0 with the passivant.", "HSE06": -0.51, "HISS": -0.55, "r²SCAN": -0.42}, {"member": "F", "note": "At mid-gap HSE06 has the charge −1 when bare, and −1 with the passivant. The stack was built round an H atom at this site, so a larger passivant may have less room than one that was there as the insulator grew. In HSE06's charge −1 the passivant has left the defect's own atoms, and bonds to Si124. In HSE06's charge −2 the passivant has left the defect's own atoms, and bonds to Si124. With the passivant: In HSE06's charge −1 and −2 every held start rebonded, so that the defect left the site at which it was made, or spread into the glass. A level to a charge that stayed includes that rearrangement, which needn't be undone when the carrier returns.", "HSE06": -1.56, "HISS": -1.7, "r²SCAN": -1.75}, {"member": "F in place of the O", "note": "At mid-gap HSE06 has the charge −1 when bare, and 0 with the passivant.", "HSE06": -3.18, "HISS": -3.36, "r²SCAN": -3.0}, {"member": "H", "note": "At mid-gap HSE06 has the charge −1 when bare, and 0 with the passivant.", "HSE06": -2.49, "HISS": -2.66, "r²SCAN": -2.28}], "agreement": {"margin": 0.05, "all methods": {"on_each_member's_sign": {"agree": 4, "disagree": 0}, "on_each_pair's_order": {"agree": 6, "disagree": 0}}, "HISS against HSE06": {"on_each_member's_sign": {"agree": 4, "disagree": 0}, "on_each_pair's_order": {"agree": 6, "disagree": 0}, "mean_difference": -0.132, "mean_absolute_difference_as_percent_of_the_mean_size": 6.8, "mean_absolute_difference_in_changes_between_members_as_percent_of_their_mean_size": 5.0}, "r²SCAN against HSE06": {"on_each_member's_sign": {"agree": 4, "disagree": 0}, "on_each_pair's_order": {"agree": 6, "disagree": 0}, "mean_difference": 0.0725, "mean_absolute_difference_as_percent_of_the_mean_size": 8.7, "mean_absolute_difference_in_changes_between_members_as_percent_of_their_mean_size": 14.4}}}, {"quantity": "the binding energy against the free atoms or radicals, in eV, with the Fermi level at mid-gap in Si", "methods_and_checks": ["Plane-wave PAW DFT, with waves that fade out about a cutoff of 510 eV and end at 561, the one k-point (¼, ¼, ¼) and 0.01 eV of Gaussian smearing. The meta-GGA r²SCAN and the screened hybrid HSE06 each relaxed all the atoms, at a fixed lattice. The learned potential PET-MAD proposed the forms. Each defect is in its lowest held charge, and a group such as OH is whole unless a note says otherwise. A layer's band edges are calculated apart, in the same functional on a k-mesh, and lined up by the potential at its inner atoms. They are the bulk material's, and lack a thin layer's confinement, though a monolayer's are those of the lone sheet. A crystal's have r²SCAN's shift from spin–orbit coupling, which nothing else has, and a glass's lie in the tails of its bands. Against 10 measured activation energies of H₂'s reaction with dangling bonds and of the H's loss, with zero-point terms, HSE06 was 0.35 eV off on average (16% of their size). That missed our marks, but beat predicting no change between like cases. The others' mean misses were: HISS 0.36 eV (17%), r²SCAN 0.39 eV (18%). At the Si and Ge of a channel, its barriers counted from H₂ in the gas were on average 0.33 eV too low (21%), and its energies to free an H atom 0.48 eV too high (18%). Some of the measured barriers count from H₂ dissolved in the oxide, which could move that first error by 0.1 eV (6%) either way. Those are all in Si, SiGe, SiC or SiO₂, and no other material's, passivant's or step's energy was checked. r²SCAN's anharmonic X–H stretches were on average 2.6% from 12 measured ones, some of them on free surfaces. That failed our check, as it did no better between like cases than predicting no change. Against 10 measured levels of dangling bonds at Si and SiC under SiO₂, HSE06 was 0.58 eV off on average (28% of the gap). That failed our check, as it did no better between like cases than predicting no change. On Si its +1/0 levels were on average 0.31 eV too low (28%), and its 0/−1 levels 0.13 eV too high (12%). On SiC those of a C adatom over a second-layer C, which may not be the measured centre, were 2.01 eV too high (62%). Against 46 measured levels of main-group defects in bulk crystals, placed in the middle of such stacks' channels, HSE06 gave a value for 43, and was 0.13 eV off on average (7% of the gap). That missed our marks, but beat predicting no change between like cases. Against 24 measured levels of transition metals placed likewise, HSE06 was 0.18 eV off on average (13% of the gap). That passed our check. Against 9 measured levels in insulators, which are less surely assigned, HSE06 gave a value for 7, and was 0.54 eV off on average (8% of the insulator's calculated gap), mostly too low. That missed our marks, but beat predicting no change between like cases. Against 36 measured valence offsets at insulators, HSE06 was 0.73 eV off on average (36% of their size), mostly too low. That missed our marks, but beat predicting no change between like cases. HSE06's isotropic hyperfine couplings were a median of 22% from 9 measured ones. That missed our marks, but beat predicting no change between like cases. For SiO₂ on Si(001) (model 3), the HSE06 barrier for holes from Si into amorphous SiO₂, as a mean over its interfaces, is 0.69 eV (15%) under the median of 4 laboratories' measurements. For SiO₂ on Si(001) (model 3), the HSE06 barrier for electrons from the valence edge of Si into amorphous SiO₂, as a mean over its interfaces, is 0.55 eV (13%) under the median of 2 laboratories' measurements. On SiO₂ on Si(001) (model 3): The disorder of so small a cell leaves a built-in field of about 0.5 V/nm in the film, in HSE06, which shifts its levels with depth."], "members": [{"member": "F", "note": "At mid-gap HSE06 has the charge −1 when bare, and −1 with the passivant. The stack was built round an H atom at this site, so a larger passivant may have less room than one that was there as the insulator grew. In HSE06's charge −1 the passivant has left the defect's own atoms, and bonds to Si124. In HSE06's charge −2 the passivant has left the defect's own atoms, and bonds to Si124. With the passivant: In HSE06's charge −1 and −2 every held start rebonded, so that the defect left the site at which it was made, or spread into the glass. A level to a charge that stayed includes that rearrangement, which needn't be undone when the carrier returns.", "HSE06": 2.34, "HISS": 2.35, "r²SCAN": 2.61}, {"member": "H", "note": "At mid-gap HSE06 has the charge −1 when bare, and 0 with the passivant.", "HSE06": 4.76, "HISS": 4.92, "r²SCAN": 4.61}], "agreement": {"margin": 0.05, "all methods": {"on_each_member's_sign": {"agree": 2, "disagree": 0}, "on_each_pair's_order": {"agree": 1, "disagree": 0}}, "HISS against HSE06": {"on_each_member's_sign": {"agree": 2, "disagree": 0}, "on_each_pair's_order": {"agree": 1, "disagree": 0}, "mean_difference": 0.085, "mean_absolute_difference_as_percent_of_the_mean_size": 2.4, "mean_absolute_difference_in_changes_between_members_as_percent_of_their_mean_size": 6.2}, "r²SCAN against HSE06": {"on_each_member's_sign": {"agree": 2, "disagree": 0}, "on_each_pair's_order": {"agree": 1, "disagree": 0}, "mean_difference": 0.06, "mean_absolute_difference_as_percent_of_the_mean_size": 5.9, "mean_absolute_difference_in_changes_between_members_as_percent_of_their_mean_size": 17.4}}}]}